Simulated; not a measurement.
{"formula": "CsVSbI6", "space_group": "P312", "property": "band gap", "method": {"name": "HSE06, without phonons or spin–orbit coupling, but for the values that name the coupling", "program": "dft", "known_error": "In our tests on 44 magnetic insulators of 3d metals, HSE06 missed the measured gap, mostly an edge of absorption, by 0.7 eV on average, and was usually too wide."}, "notes": ["Whether the gap is direct is judged in the zone of the magnetic cell, which is twice as large as the crystal's primitive cell and folds its bands.", "Excitations within a partly filled d shell can absorb light far below this gap.", "That is with the moments along c, and is only an estimate, since a magnet's band edges may be other states in the two methods.", "The remaining notes are on the crystal's structure and ground state.", "r²SCAN+U+rVV10 can choose the wrong magnetic order, or give one to a crystal that really has none."], "caution": "The crystal's structure or ground state is in some doubt; see the notes after the results.", "values": {"band_gap_eV": 2.89, "gap_type": "indirect", "least_direct_gap_eV": 2.95, "band_gap_with_spin_orbit_eV": 2.6, "sizes_of_the_largest_moments_within_atomic_spheres_μB": {"V": 2.69}}, "structure": {"cell": {"a": 7.522, "c": 8.62}, "sites": [["Cs", "1a", 0, 0, 0], ["V", "1d", "1/3", "2/3", 0.5], ["Sb", "1f", "2/3", "1/3", 0.5], ["I", "6l", 0.0162, 0.369, 0.6962]], "relaxed_in": "r²SCAN+U+rVV10 (U = 1 eV on V)", "starting_structure": "a calculated one from the Alexandria database"}, "ground_state": {"method": "r²SCAN+U+rVV10", "program": "dft", "energy_above_hull_meV_per_atom": 72, "band_gap_eV": 2.35, "band_gap_with_spin_orbit_eV": 2.05, "magnetic_order": "antiferromagnetic", "kind_of_order_is_decided_in_this_method": false}, "notes_on_the_results": {"notes": ["The gap with spin–orbit coupling is HSE06's, less the 0.29 eV that the coupling takes from the gap in r²SCAN+U+rVV10 on this structure.", "The remaining notes are on the crystal's structure and ground state.", "The magnetic order is undecided, since the lowest states are too close to rank with confidence. The spins lie 7.5 Å or more apart and hardly couple, so they would be paramagnetic at all but the lowest temperatures.", "The gap depends on the order: in r²SCAN+U+rVV10 and on the same k-points, another state, with a net moment of 3.0 μB per formula unit, has a gap that is 0.14 eV narrower.", "The ground state's band edges weren't searched for again with spin–orbit coupling, so its gap with that may be too wide."]}, "run_times": {"this_property": ["HSE06 single point with band energies (18 atoms, 12 k-points, bands at 6 k-points, spin-polarised): 4.3 min on 32 vCPUs (Intel Xeon)."]}}